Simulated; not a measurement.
{"formula": "Tm2O2Se", "space_group": "P-3m1", "property": "orbital make-up of the electronic states", "method": {"name": "r²SCAN, with Löwdin's projections of the states", "program": "our DFT code", "known_error": "In our tests on 61 crystals, our DFT code and VASP agreed within 0.05 eV on a centre and 1 point on a share nine times in ten, but another choice of orbitals often changes a share by 10 to 60% of itself, and typically moves a centre by 0.1 eV, or by 0.3 for an early metal's d and 0.7 for a metal's p."}, "notes": ["Our DFT code projects the states on free atoms' orbitals, made orthogonal by Löwdin's method, and our own script averages over energy, so counts and shares are approximate.", "A shell's centre is the mean energy of the middle 80% of its filled states, over all its element's atoms, and its marks are the means around their 10% and 90% points. Its count includes its share of the bonds, so a formally empty shell has one too.", "What a shell has below the lowest energy that is counted, as in the 2s bands of N, O and F, is left out, so its count can be short.", "Energies are from the valence-band top, and states are counted down to −12 eV. A shell may have gaps between its marks, so its centre is a mean and needn't be a level. Weight in a distant band can pull a mark far out, and the centre too.", "The shares of the highest filled and the lowest empty state are means over any states that are degenerate with them. Those within 0.3 eV can differ, since a flatter band nearby can outweigh that state.", "The rest of the states lies in shells that aren't named, such as most elements' outer s, or in no orbital, as between the atoms. Most metals' empty p shells aren't projected on, so their neighbours' counts and shares take in part of that weight.", "The d shell of Tm is wide enough to take in part of the neighbours' states, so its weight in the filled states can be too high.", "These states are calculated without spin–orbit coupling, which would split Se 4p.", "The remaining notes are on the crystal's structure and ground state.", "Tm is calculated as trivalent, with its 4f electrons held in the core, so their moment and levels are left out. Its PAW file is pslibrary's, regenerated with an added f projector that was set by agreement with VASP.", "Tm's empty 4f level may really lie below the conduction band, and narrow the gap.", "The gap in r²SCAN is usually too narrow, unless a real 4f level lies inside it."], "structure": {"cell": {"a": 3.754, "c": 6.691}, "sites": [["Tm", "2d", "1/3", "2/3", 0.2923], ["O", "2d", "1/3", "2/3", 0.6252], ["Se", "1a", 0, 0, 0]], "relaxed_in": "r²SCAN", "starting_structure": "a calculated one from the Materials Project"}, "values": {"filled_shells": {"Tm 5d": {"electrons_per_atom": 1.3, "centre_eV": -3.71, "lower_mark_eV": -5.0, "upper_mark_eV": -1.6}, "O 2p": {"electrons_per_atom": 4.9, "centre_eV": -3.75, "lower_mark_eV": -4.9, "upper_mark_eV": -2.2}, "Se 4p": {"electrons_per_atom": 4.7, "centre_eV": -2.04, "lower_mark_eV": -4.1, "upper_mark_eV": -0.8}}, "shares_within_0.3_eV_of_the_valence_band_top_percent": {"Se 4p": 84, "Tm 5d": 8, "O 2p": 7, "the rest": 1}, "shares_within_0.3_eV_of_the_conduction_band_bottom_percent": {"Tm 5d": 77, "O 2p": 8, "Se 4p": 1, "the rest": 15}, "shares_of_the_highest_filled_state_percent": {"Se 4p": 88, "O 2p": 7, "Tm 5d": 4, "the rest": 1}, "shares_of_the_lowest_empty_state_percent": {"Tm 5d": 88, "O 2p": 7, "the rest": 5}}, "ground_state": {"method": "r²SCAN", "program": "our DFT code", "energy_above_hull_meV_per_atom": 0, "magnetic_order_without_4f_moments": "none"}, "run_times": {"this_property": ["Our DFT code, r²SCAN single point with density of states (5 atoms, 256 k-points, 2,601-point k-mesh for the density of states): 25 s on 4 vCPUs (Intel Xeon)."]}}